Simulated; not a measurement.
{"formula": "CuMoSbO6", "space_group": "P4_2nm", "property": "phonon spectrum", "method": {"name": "harmonic phonons by finite displacements in r²SCAN+U", "program": "Our DFT code for the forces and phonopy 4.13 for the interpolation, with our own scripts for the force constants and sums", "known_error": "In our tests of r²SCAN, 11 of 136 crystals with a measured structure had an imaginary mode, and in 7 crystals whose lowest mode was at 20i to 73i cm⁻¹, VASP's lay within 9 cm⁻¹ of it."}, "notes": ["The force constants are from frozen waves at 6 distinct wavevectors, on a superlattice that is at least 9 Å across.", "The LO–TO splitting is from Born charges and ε∞ found by perturbation theory in our DFT code with PBEsol+U, on the crystal as relaxed in PBEsol+U, with a U of 7 eV on Cu and 4.38 eV on Mo, so the longitudinal modes and the highest frequency are less sure than the rest.", "The zone's boundary is listed only where a wave doubles the cell.", "The forces are those of its calculated ferrimagnetic order at 0 K.", "The dispersion's lines are in the reciprocal axes of the conventional cell, and run from Γ up to the wave that doubles the primitive cell. A point with * is interpolated, which is least sure for the lowest branches, and can make a real mode imaginary. At ζ = 0 the longitudinal modes have their shift for that direction. On a superlattice under 10 Å across, a low mode with * can be off by half or more, as one was in our test of HfVGe.", "A negative frequency is an imaginary one.", "The values leave out spin–orbit coupling.", "The remaining notes are on the crystal's structure and ground state.", "r²SCAN binds monovalent Cu in oxides too weakly against divalent Cu and the metal, by about 0.1 eV for each Cu atom in our test against measurement. So it makes Cu₂O unstable against CuO and Cu, though the real one is stable.", "The gap in r²SCAN+U may be too narrow, but a U on Mo or W can also open a gap in a crystal that is really a metal.", "r²SCAN+U can choose the wrong magnetic order, or give one to a crystal that really has none."], "caution": "Some of these results are doubtful; see the notes after them.", "values": {"has_imaginary_modes": true, "most_imaginary_frequency_cm-1": -34, "most_imaginary_at": "Z", "highest_frequency_cm-1": 820, "optical_frequencies_at_gamma_cm-1": [66, 66, 126, 126, 134, 143, 143, 170, 197, 209, 209, 226, 242, 252, 257, 257, 271, 295, 295, 303, 303, 304, 312, 312, 337, 366, 366, 400, 404, 424, 456, 456, 466, 467, 494, 494, 530, 549, 549, 561, 566, 566, 620, 626, 639, 658, 658, 665, 672, 800, 820], "frequencies_at_zone_boundary_cm-1": {"Z": [-34, -34, 66, 66, 120, 120, 129, 129, 160, 160, 161, 161, 204, 204, 207, 207, 254, 254, 297, 297, 297, 297, 304, 304, 308, 308, 315, 315, 365, 365, 416, 416, 456, 456, 465, 465, 490, 490, 532, 532, 550, 550, 566, 566, 612, 612, 638, 638, 657, 657, 668, 668, 817, 817], "M": [42, 42, 101, 101, 118, 118, 133, 133, 133, 133, 207, 207, 219, 219, 242, 242, 267, 267, 286, 286, 286, 286, 290, 290, 323, 323, 331, 331, 377, 377, 400, 400, 411, 411, 460, 460, 485, 485, 506, 506, 525, 525, 546, 546, 581, 581, 651, 651, 669, 669, 741, 741, 794, 794], "A": [59, 59, 92, 92, 119, 119, 146, 146, 167, 168, 194, 194, 199, 203, 227, 227, 267, 268, 275, 275, 283, 289, 294, 306, 321, 325, 342, 342, 382, 382, 402, 402, 405, 418, 459, 461, 483, 483, 500, 500, 511, 541, 549, 549, 581, 581, 651, 651, 668, 668, 740, 742, 790, 796], "R": [103, 103, 130, 130, 154, 154, 165, 165, 169, 169, 186, 186, 222, 222, 231, 231, 244, 244, 258, 258, 275, 275, 290, 290, 304, 304, 321, 321, 382, 382, 388, 388, 428, 428, 472, 472, 473, 473, 496, 496, 537, 537, 574, 574, 613, 613, 656, 656, 675, 675, 756, 756, 778, 778], "X": [109, 109, 133, 133, 154, 154, 161, 161, 173, 173, 177, 177, 208, 208, 232, 232, 256, 256, 266, 266, 287, 287, 292, 292, 307, 307, 315, 315, 358, 358, 397, 397, 432, 432, 466, 466, 481, 481, 507, 507, 529, 529, 569, 569, 616, 616, 654, 654, 676, 676, 753, 753, 782, 782]}, "dispersion_cm-1": {"(ζ, 0, 0)": {"ζ = 0": [0, 0, 0, 66, 79, 126, 130, 134, 143, 170, 185, 197, 209, 215, 226, 242, 252, 257, 271, 275, 295, 295, 303, 304, 307, 312, 337, 365, 366, 371, 400, 404, 424, 456, 457, 466, 467, 494, 502, 530, 549, 561, 563, 566, 615, 620, 626, 639, 658, 665, 672, 768, 800, 820], "ζ = 1/4*": [56, 92, 110, 115, 121, 124, 133, 146, 158, 171, 189, 192, 197, 225, 230, 231, 254, 262, 268, 272, 289, 292, 303, 309, 310, 313, 321, 323, 341, 377, 400, 415, 432, 442, 446, 467, 472, 493, 503, 513, 532, 547, 572, 578, 609, 618, 640, 646, 660, 677, 701, 769, 793, 805], "ζ = 1/2": [109, 109, 133, 133, 154, 154, 161, 161, 173, 173, 177, 177, 208, 208, 232, 232, 256, 256, 266, 266, 287, 287, 292, 292, 307, 307, 315, 315, 358, 358, 397, 397, 432, 432, 466, 466, 481, 481, 507, 507, 529, 529, 569, 569, 616, 616, 654, 654, 676, 676, 753, 753, 782, 782]}, "(ζ, ζ, 0)": {"ζ = 0": [0, 0, 0, 66, 79, 126, 130, 134, 143, 170, 185, 197, 209, 215, 226, 242, 252, 257, 271, 275, 295, 295, 303, 304, 307, 312, 337, 365, 366, 371, 400, 404, 424, 456, 457, 466, 467, 494, 502, 530, 549, 561, 563, 566, 615, 620, 626, 639, 658, 665, 672, 768, 800, 820], "ζ = 1/4*": [53, 84, 103, 118, 132, 134, 136, 157, 164, 175, 178, 181, 209, 216, 235, 244, 252, 265, 274, 275, 284, 292, 296, 298, 309, 310, 316, 325, 348, 379, 404, 409, 419, 433, 459, 473, 474, 492, 501, 510, 529, 549, 550, 573, 589, 626, 633, 651, 658, 673, 727, 758, 782, 816], "ζ = 1/2": [42, 42, 101, 101, 118, 118, 133, 133, 133, 133, 207, 207, 219, 219, 242, 242, 267, 267, 286, 286, 286, 286, 290, 290, 323, 323, 331, 331, 377, 377, 400, 400, 411, 411, 460, 460, 485, 485, 506, 506, 525, 525, 546, 546, 581, 581, 651, 651, 669, 669, 741, 741, 794, 794]}, "(0, 0, ζ)": {"ζ = 0": [0, 0, 0, 66, 66, 126, 126, 134, 143, 143, 170, 197, 209, 209, 226, 242, 252, 257, 257, 271, 295, 295, 303, 303, 304, 312, 312, 337, 366, 366, 404, 424, 456, 456, 466, 466, 494, 494, 530, 537, 549, 549, 566, 566, 617, 620, 637, 639, 658, 658, 665, 675, 811, 820], "ζ = 1/4*": [-22, -22, 64, 64, 66, 124, 124, 141, 152, 152, 175, 184, 195, 207, 207, 231, 256, 256, 276, 284, 297, 297, 304, 304, 304, 313, 313, 328, 366, 366, 408, 422, 456, 456, 465, 466, 492, 492, 530, 535, 550, 550, 566, 566, 614, 616, 637, 639, 657, 657, 666, 673, 813, 820], "ζ = 1/2": [-34, -34, 66, 66, 120, 120, 129, 129, 160, 160, 161, 161, 204, 204, 207, 207, 254, 254, 297, 297, 297, 297, 304, 304, 308, 308, 315, 315, 365, 365, 416, 416, 456, 456, 465, 465, 490, 490, 532, 532, 550, 550, 566, 566, 612, 612, 638, 638, 657, 657, 668, 668, 817, 817]}}, "density_of_states": {"bin_width_cm-1": 50, "percent_of_modes": [0, 3, 10, 10, 7, 13, 10, 5, 6, 8, 6, 5, 5, 5, 3, 3, 2], "percent_imaginary": "<0.1"}, "mean_frequency_cm-1": null, "zero_point_energy_meV_per_atom": null, "vibrational_entropy_J_per_K_mol_atoms": null, "isochoric_heat_capacity_J_per_K_mol_atoms": null}, "structure": {"cell": {"a": 4.576, "c": 9.474}, "sites": [["Cu", "2a", 0, 0, 0], ["Mo", "2a", 0, 0, 0.3344], ["Sb", "2a", 0, 0, 0.6651], ["O", "4c", 0.1948, 0.1948, 0.4983], ["O", "4c", 0.1998, 0.1998, 0.1727], ["O", "4c", 0.2066, 0.2066, 0.8227]], "relaxed_in": "r²SCAN+U (U = 2.7 eV on Mo)", "starting_structure": "a calculated one from the Alexandria database"}, "ground_state": {"method": "r²SCAN+U", "program": "our DFT code", "energy_above_hull_meV_per_atom": 13, "magnetic_order": "ferrimagnetic"}, "notes_on_the_results": {"notes": ["There are imaginary modes at 1 of the 6 wavevectors that were calculated. The lowest calculated mode is 34i cm⁻¹ at Z. It has 43% of its kinetic energy on O, 27% on Mo and 22% on Sb, and moves the atoms mostly perpendicular to c. O moves furthest. So the crystal would distort at 0 K, unless zero-point motion prevents it. Heat can make such a structure stable, which harmonic phonons can't show.", "The optical frequencies at Γ are without the shift of the longitudinal modes, which takes none above the highest.", "The sums over the modes don't count as values, since they need every mode to be real. With every imaginary mode taken as a real one of the same size, the sums over the zone give a mean frequency of 378 cm⁻¹, a zero-point energy of 70.4 meV per atom, and at 298 K an entropy of 17.8 and a heat capacity of 18.6 J/(K·mol of atoms)."]}, "run_times": {"this_property": ["Our DFT code, r²SCAN+U single point, 74 runs (spin-polarised): from 35 s (18 atoms, 512 k-points) to 7.4 min (36 atoms, 256 k-points) on 16 vCPUs, summing to 4.5 h.", "Our DFT code, PBEsol+U single point, 5 runs (18 atoms, spin-polarised): from 9 s (75 k-points) to 37 s (192 k-points) on 4 vCPUs, summing to 89 s.", "Our DFT code, PBEsol+U search for the lowest filling of the orbitals, 2 runs (18 atoms, 16 k-points, spin-polarised, light settings): 5 to 58 s each on 4 vCPUs.", "Our DFT code, PBEsol+U relaxation (18 atoms, 75 k-points, spin-polarised, 6 steps): 35 s on 4 vCPUs (Intel Xeon).", "Our DFT code, PBEsol+U single point with band energies (18 atoms, 192 k-points, bands at 60 k-points, spin-polarised): 17 s on 16 vCPUs (Intel Xeon).", "Our DFT code, PBEsol+U single point with band energies (18 atoms, 192 k-points, bands at 12 k-points, spin-polarised): 41 s on 4 vCPUs (Intel Xeon).", "Our DFT code, PBEsol+U DFPT permittivity and Born charges with their ground state (18 atoms, 72 k-points, further k-points of its own for the field's response, spin-polarised): 28 s on 16 vCPUs (AMD EPYC).", "phonopy, phonon spectrum and thermal properties from given force constants (18 atoms): 3 s on 4 vCPUs (AMD EPYC).", "phonopy, phonon density of states from given force constants (18 atoms): 2 s on 4 vCPUs (AMD EPYC).", "phonopy, phonon dispersion from given force constants (18 atoms): 2 s on 4 vCPUs (AMD EPYC).", "Together these used 73 vCPU-hours."]}}